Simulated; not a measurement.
{"series": "on α-cristobalite SiO₂(101) with 4.9 single silanols per nm²: MnL₂ binds at O–H and loses L as HL", "what_changes": "the ligand L", "about": "These values are gathered from the members' own records, and the series may have further members that aren't given here. A pair of members is compared in the methods that have both. The methods disagree on it if two put it in opposite orders, each by more than any stated margin, and it's otherwise too close to tell if one is within that margin. Signs are counted likewise. A percentage is null where the mean size is within the margin. Agreement between methods doesn't show that they're right.", "quantities": [{"quantity": "the saddle's energy from the gas, in eV", "methods_and_checks": [{"for": ["Cp"], "about": "Plane-wave PAW DFT on slabs in the DFT code, with no zero-point terms. A learned potential proposed the structures, r²SCAN+rVV10 converged them, and any other method is a single point on those. This sort of step missed our check against measurements. Against 4 measured apparent activation energies, of silanes with silica's OH and of water with Al–CH₃, with zero-point terms added, r²SCAN+rVV10 was off by 0.27 eV on average (31% of their mean size), and too low in 2. On the same structures the error was 0.26 eV (30%) in HSE06-D3(BJ), 0.28 eV (33%) in rev-vdW-DF2, 0.48 eV (56%) in RPBE. Of 5 differences over 0.3 eV between those cases, r²SCAN+rVV10 had the right sign in 3, and was off by 0.45 eV (55%) on average. One reference was measured in supercritical CO₂, and one is our slope through two measured rates. No barrier of a metal precursor, or on a nitride, was checked. As a rough test of energies, one molecule's ligand exchanges in r²SCAN+rVV10 released this share of a whole cycle's measured heat, which includes the film's condensation: 72% for Al₂O₃. RPBE has no dispersion term, so can put a state that dispersion binds, as it does a large adsorbed molecule, far too high. The methods' agreement is therefore also counted without it. A value “on a cluster” is a hybrid's on the slab, corrected to the named method on a cluster that is cut from it, and so isn't independent of that hybrid's."}, {"for": ["EtCp", "iPr-amd"], "about": "Plane-wave PAW DFT on slabs in the DFT code, with no zero-point terms. A learned potential proposed the structures, r²SCAN+rVV10 converged them, and any other method is a single point on those. This sort of step missed our check against measurements. Against 4 measured apparent activation energies, of silanes with silica's OH and of water with Al–CH₃, with zero-point terms added, r²SCAN+rVV10 was off by 0.27 eV on average (31% of their mean size), and too low in 2. On the same structures the error was 0.26 eV (30%) in HSE06-D3(BJ), 0.28 eV (33%) in rev-vdW-DF2, 0.48 eV (56%) in RPBE. Of 5 differences over 0.3 eV between those cases, r²SCAN+rVV10 had the right sign in 3, and was off by 0.45 eV (55%) on average. One reference was measured in supercritical CO₂, and one is our slope through two measured rates. No barrier of a metal precursor, or on a nitride, was checked. As a rough test of energies, one molecule's ligand exchanges in r²SCAN+rVV10 released this share of a whole cycle's measured heat, which includes the film's condensation: 72% for Al₂O₃. RPBE has no dispersion term, so can put a state that dispersion binds, as it does a large adsorbed molecule, far too high. The methods' agreement is therefore also counted without it."}], "members": [{"member": "Cp", "note": "Its own record lists a doubt.", "r²SCAN+rVV10": -0.45, "HSE06-D3(BJ)": -0.52, "rev-vdW-DF2": -0.31, "RPBE": 0.72}, {"member": "EtCp", "note": "Its own record lists a doubt. Its largest rise ends at a product far above its lowest.", "r²SCAN+rVV10": -0.68, "HSE06-D3(BJ)": -0.78, "rev-vdW-DF2": -0.53, "RPBE": 0.92, "ωB97M-V": -0.5}, {"member": "iPr-amd", "note": "Its own record lists a doubt.", "r²SCAN+rVV10": -1.11, "HSE06-D3(BJ)": -1.21, "rev-vdW-DF2": -0.87, "RPBE": 1.28, "ωB97M-V": -1.15}], "agreement": {"margin": 0.03, "all methods but RPBE": {"on_each_member's_sign": {"agree": 3, "disagree": 0}, "on_each_pair's_order": {"agree": 3, "disagree": 0}}, "all methods": {"on_each_member's_sign": {"agree": 0, "disagree": 3}, "on_each_pair's_order": {"agree": 0, "disagree": 3}}, "HSE06-D3(BJ) against r²SCAN+rVV10": {"on_each_member's_sign": {"agree": 3, "disagree": 0}, "on_each_pair's_order": {"agree": 3, "disagree": 0}, "mean_difference": -0.09, "mean_absolute_difference_as_percent_of_the_mean_size": 12.1, "mean_absolute_difference_in_changes_between_members_as_percent_of_their_mean_size": 4.5}, "rev-vdW-DF2 against r²SCAN+rVV10": {"on_each_member's_sign": {"agree": 3, "disagree": 0}, "on_each_pair's_order": {"agree": 3, "disagree": 0}, "mean_difference": 0.177, "mean_absolute_difference_as_percent_of_the_mean_size": 23.7, "mean_absolute_difference_in_changes_between_members_as_percent_of_their_mean_size": 15.2}, "ωB97M-V against r²SCAN+rVV10": {"on_each_member's_sign": {"agree": 2, "disagree": 0}, "on_each_pair's_order": {"agree": 1, "disagree": 0}, "mean_difference": 0.07, "mean_absolute_difference_as_percent_of_the_mean_size": 12.3, "mean_absolute_difference_in_changes_between_members_as_percent_of_their_mean_size": 51.2}, "RPBE against r²SCAN+rVV10": {"on_each_member's_sign": {"agree": 0, "disagree": 3}, "on_each_pair's_order": {"agree": 0, "disagree": 3}, "mean_difference": 1.72, "mean_absolute_difference_as_percent_of_the_mean_size": 230.4, "mean_absolute_difference_in_changes_between_members_as_percent_of_their_mean_size": 184.8}}}, {"quantity": "the reaction energy, in eV", "methods_and_checks": [{"for": ["Cp"], "about": "Plane-wave PAW DFT on slabs in the DFT code, with no zero-point terms. A learned potential proposed the structures, r²SCAN+rVV10 converged them, and any other method is a single point on those. This sort of step missed our check against measurements. Against 4 measured apparent activation energies, of silanes with silica's OH and of water with Al–CH₃, with zero-point terms added, r²SCAN+rVV10 was off by 0.27 eV on average (31% of their mean size), and too low in 2. On the same structures the error was 0.26 eV (30%) in HSE06-D3(BJ), 0.28 eV (33%) in rev-vdW-DF2, 0.48 eV (56%) in RPBE. Of 5 differences over 0.3 eV between those cases, r²SCAN+rVV10 had the right sign in 3, and was off by 0.45 eV (55%) on average. One reference was measured in supercritical CO₂, and one is our slope through two measured rates. No barrier of a metal precursor, or on a nitride, was checked. As a rough test of energies, one molecule's ligand exchanges in r²SCAN+rVV10 released this share of a whole cycle's measured heat, which includes the film's condensation: 72% for Al₂O₃. RPBE has no dispersion term, so can put a state that dispersion binds, as it does a large adsorbed molecule, far too high. The methods' agreement is therefore also counted without it. A value “on a cluster” is a hybrid's on the slab, corrected to the named method on a cluster that is cut from it, and so isn't independent of that hybrid's."}, {"for": ["EtCp", "iPr-amd"], "about": "Plane-wave PAW DFT on slabs in the DFT code, with no zero-point terms. A learned potential proposed the structures, r²SCAN+rVV10 converged them, and any other method is a single point on those. This sort of step missed our check against measurements. Against 4 measured apparent activation energies, of silanes with silica's OH and of water with Al–CH₃, with zero-point terms added, r²SCAN+rVV10 was off by 0.27 eV on average (31% of their mean size), and too low in 2. On the same structures the error was 0.26 eV (30%) in HSE06-D3(BJ), 0.28 eV (33%) in rev-vdW-DF2, 0.48 eV (56%) in RPBE. Of 5 differences over 0.3 eV between those cases, r²SCAN+rVV10 had the right sign in 3, and was off by 0.45 eV (55%) on average. One reference was measured in supercritical CO₂, and one is our slope through two measured rates. No barrier of a metal precursor, or on a nitride, was checked. As a rough test of energies, one molecule's ligand exchanges in r²SCAN+rVV10 released this share of a whole cycle's measured heat, which includes the film's condensation: 72% for Al₂O₃. RPBE has no dispersion term, so can put a state that dispersion binds, as it does a large adsorbed molecule, far too high. The methods' agreement is therefore also counted without it."}], "members": [{"member": "Cp", "note": "Its own record lists a doubt.", "r²SCAN+rVV10": -0.57, "HSE06-D3(BJ)": -0.69, "rev-vdW-DF2": -0.53, "RPBE": -0.27}, {"member": "EtCp", "note": "Its own record lists a doubt. Its largest rise ends at a product far above its lowest.", "r²SCAN+rVV10": -0.76, "HSE06-D3(BJ)": -0.92, "rev-vdW-DF2": -0.69, "RPBE": -0.3, "ωB97M-V": -0.81}, {"member": "iPr-amd", "note": "Its own record lists a doubt.", "r²SCAN+rVV10": -0.81, "HSE06-D3(BJ)": -0.87, "rev-vdW-DF2": -0.66, "RPBE": 0.07, "ωB97M-V": -0.88}], "agreement": {"margin": 0.03, "all methods but RPBE": {"on_each_member's_sign": {"agree": 3, "disagree": 0}, "on_each_pair's_order": {"agree": 2, "disagree": 1}}, "all methods": {"on_each_member's_sign": {"agree": 2, "disagree": 1}, "on_each_pair's_order": {"agree": 0, "disagree": 2, "too_close_to_tell": 1}}, "HSE06-D3(BJ) against r²SCAN+rVV10": {"on_each_member's_sign": {"agree": 3, "disagree": 0}, "on_each_pair's_order": {"agree": 2, "disagree": 1}, "mean_difference": -0.113, "mean_absolute_difference_as_percent_of_the_mean_size": 15.9, "mean_absolute_difference_in_changes_between_members_as_percent_of_their_mean_size": 41.7}, "rev-vdW-DF2 against r²SCAN+rVV10": {"on_each_member's_sign": {"agree": 3, "disagree": 0}, "on_each_pair's_order": {"agree": 2, "disagree": 0, "too_close_to_tell": 1}, "mean_difference": 0.0867, "mean_absolute_difference_as_percent_of_the_mean_size": 12.1, "mean_absolute_difference_in_changes_between_members_as_percent_of_their_mean_size": 45.8}, "ωB97M-V against r²SCAN+rVV10": {"on_each_member's_sign": {"agree": 2, "disagree": 0}, "on_each_pair's_order": {"agree": 1, "disagree": 0}, "mean_difference": -0.06, "mean_absolute_difference_as_percent_of_the_mean_size": 7.6, "mean_absolute_difference_in_changes_between_members_as_percent_of_their_mean_size": 40.0}, "RPBE against r²SCAN+rVV10": {"on_each_member's_sign": {"agree": 2, "disagree": 1}, "on_each_pair's_order": {"agree": 0, "disagree": 2, "too_close_to_tell": 1}, "mean_difference": 0.547, "mean_absolute_difference_as_percent_of_the_mean_size": 76.6, "mean_absolute_difference_in_changes_between_members_as_percent_of_their_mean_size": 241.7}}}]}